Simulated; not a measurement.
{"formula": "CaYCuS3", "space_group": "Pnma", "property": "refractive index and optical absorption", "method": {"name": "r²SCAN by independent particles, moved to HSE06's gap, without excitons, local fields, phonons or spin–orbit coupling", "program": "dft", "known_error": "In our tests on 54 crystals with direct gaps over 1.2 eV, it missed the refractive index measured below the gap by 3% on average, while Abbe numbers were about a quarter too high, and absorption near the edge was often only half the measured."}, "notes": ["The onsets share the error of HSE06's gap. In our tests on 80 compounds of Cu or Ag, HSE06 missed the measured gap by 0.35 eV on average, and was usually too narrow.", "The remaining notes are on the crystal's structure and ground state.", "r²SCAN puts Cu's and Ag's filled d levels too high, so such a compound's gap is typically 0.6 to 1.1 eV too narrow, and can close."], "caution": "Some of these results are doubtful; see the notes after them.", "values": {"refractive_index_at_long_wavelengths": 2.42, "electronic_permittivity": 5.85, "refractive_index_at_589_nm": 2.58, "refractive_index_at_589_nm_by_polarisation": {"along a": 2.51, "along b": 2.61, "along c": 2.63}, "birefringence_at_long_wavelengths": 0.079, "birefringence_at_589_nm": 0.124, "abbe_number": null, "onset_of_direct_absorption_at_1_per_μm_eV": 2.5, "onset_above_band_gap_eV": 0.56, "onset_of_direct_absorption_at_10_per_μm_eV": 3.56, "direct_absorption_at_589_nm_per_μm": 0.016, "efficiency_of_an_ideal_solar_cell_0.5_μm_thick_by_direct_absorption_percent": 9.4}, "structure": {"cell": {"a": 12.805, "b": 3.83, "c": 10.418}, "sites": [["Ca", "4c", 0.2205, 0.25, 0.0436], ["Y", "4c", 0.0107, 0.25, 0.3275], ["Cu", "4c", 0.4961, 0.25, 0.5848], ["S", "4c", 0.1144, 0.25, 0.5605], ["S", "4c", 0.3613, 0.25, 0.7342], ["S", "4c", 0.3941, 0.25, 0.3908]], "relaxed_in": "r²SCAN", "starting_structure": "a calculated one from the Open Quantum Materials Database"}, "ground_state": {"method": "r²SCAN", "program": "dft", "energy_above_hull_meV_per_atom": 20, "magnetic_order": "none"}, "notes_on_the_results": {"notes": ["Every transition is moved up by 0.71 eV, which makes the least direct gap 1.94 eV, as in HSE06. That is also its band gap.", "The transition across r²SCAN's least direct gap, at Γ, is forbidden or nearly so: its Kane energy 2|p|²/m is under 0.01 eV. The first transition at that point whose mean Kane energy is 1 eV or more lies 1.35 eV higher.", "Direct absorption that is under 1 per μm, but can still matter in a thick piece, begins at the least direct gap of 1.94 eV.", "Some polarisation reaches 1 per μm at 2.46 eV, and at 2.83 eV all of them do, a spread of 0.37 eV. By axis, it is first reached at 2.83 eV along a, 2.74 eV along b and 2.46 eV along c.", "Up to 9 eV, the mean ε₂, smoothed by 0.1 eV, has peaks of 5.3 at 3.9 eV, 6.6 at 4.7 eV and 7.9 at 7.6 eV.", "Light of 589 nm lies above the direct gap, so the index there is the real part of a complex one, which we haven't tested and which can change fast with the wavelength. The mean index rises by 0.1505 from 656 to 486 nm, for an Abbe number of 10.5, which doesn't count, since the crystal absorbs at or near those wavelengths.", "Sunlight (AM1.5G) offers 16.0 mA/cm² above the band gap of 1.94 eV, of which a film 500 nm thick on a mirror, with no reflection at its front, absorbs 6.3. With only the radiative loss of a perfect absorber with that gap, a film's efficiency would be 9.4%.", "The remaining notes are on the crystal's structure and ground state.", "The crystal lies 20 meV per atom above another structure of this formula, one from OQMD in space group Pnma too but with its atoms arranged differently."]}, "run_times": {"this_property": ["HSE06 single point with band energies (24 atoms, 63 k-points, bands at 3 k-points): 42 s on 32 vCPUs (AMD EPYC).", "r²SCAN single point with independent-particle optics (24 atoms, 40 k-points, 20-point k-mesh for the optics, 253 bands, k·p interpolation between the k-points): 2.3 min on 4 vCPUs (AMD EPYC).", "r²SCAN single point with independent-particle optics (24 atoms, 40 k-points, 1 k-point for the optics, 74 empty bands): 56 s on 4 vCPUs (AMD EPYC).", "Together these used 35 vCPU-minutes."]}}